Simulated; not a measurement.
{"material": "R-3m Bi(0001) on Fd-3m YPt₂(100)", "family": "joints between two conductors", "design": {"substrate": "YPt2", "film": "Bi", "fit": 1}, "method": "One abrupt interface between two stoichiometric slabs in vacuum, at 0 K, with the film strained to the substrate. Indices are on the axes of each space group's standard setting. Each crystal was relaxed beforehand in r²SCAN+rVV10 in VASP. The learned potential PET-MAD ranked its faces and endings, and with D3 chose the arrangement, and but for magnetic metals and some other magnets set the film's thinning and inner displacements and each slab's far face, which DFT holds as they are. r²SCAN+rVV10 in our DFT code (PAW, 480 eV, dipole correction) relaxed up to 6 Å on each side of the interface, and the same atoms of each slab alone, for up to three pairs of endings. The values are those of the pair with the highest work of separation less the cost of its two cuts, which is the potential's less what the bare slabs gain in DFT.", "check_against_measurements": {"summary": "The works were compared with published values for 30 pairs. The 6 pairs of solid elements, whose values rest on estimated surface energies, were 0.27 J/m² off (root mean square), but the 24 of a metal on a carbide, nitride or boride, mostly measured as liquid drops and then raised by 28% (the median by which the solid metals' calculated surface energies exceed their liquids' measured surface tensions), were 1.3 J/m² too high on average, and their differences hardly beat predicting none (1.15 against 1.26 J/m²). The work functions of 41 faces, nearly all of elements, were 0.31 eV off, and 0.11 eV too low on average. Works between other compounds, and the distance, are unchecked. About a fifth of the library was added after this comparison: most of its magnets, ordered alloys and semimetals, every crystal of over 24 atoms, and those with Pr, Nd or a noble gas.", "properties": {"work of separation": {"bar": "missed, with an error in a change of 1.18 J/m², against a bar of 0.45 and 1.44 for predicting no change", "least_change_taken_as_resolved": "1.45 J/m²"}, "contact potential": {"bar": "missed, with an error in a change of 0.41 eV, against a bar of 0.30 and 0.82 for predicting no change", "least_change_taken_as_resolved": "0.45 eV"}}}, "warnings": ["Nothing tests how far the two crystals would react in time, or whether this interface could be grown. Other faces, endings or oxygen contents can give very different values."], "caution": "Some of these results are doubtful; see the notes after them.", "substrate": {"formula": "YPt2", "space_group": "Fd-3m", "lattice_lengths_A": [7.633, 7.633, 7.633], "face": "(100)", "cells_in_the_ending": 1, "outer_planes_before_relaxing": "Pt, Y at 1.0 Å, Pt₂ at 1.9 Å, Y at 2.9 Å (the cut goes through a plane of Pt₂, and leaves it partly filled, with Pt)", "on_the_relaxed_bare_face": "each element's outermost atom lies at a depth of 0.0 Å for Pt and 0.5 Å for Y", "bare_work_function_eV": 3.95}, "film": {"formula": "Bi", "space_group": "R-3m", "lattice_lengths_A": [4.524, 4.524, 12.052], "face": "(0001)", "cells_in_the_ending": 1, "outer_planes_before_relaxing": "Bi, Bi at 1.6 Å", "note": "The lattice lengths are the unstrained crystal's, and the bare levels the strained film's.", "bare_work_function_eV": 4.09}, "fit": "5 cells of Bi(0001) on 3 of YPt₂(100), with [10-10] along [001], in 87.4 Å² and 93 atoms; the film is strained by +1.2% and −2.6% in the plane and +1.2% along its normal", "values": {"work_of_separation_J_per_m2": 1.68, "shortest_distance_across_A": 2.74, "contact_potential_eV": 0.14}, "standard_errors": {}, "definitions": {"work_of_separation_J_per_m2": "The energy to part the interface into two relaxed slabs, with the film still strained.", "shortest_distance_across_A": "The shortest distance between an atom of the substrate and one of the film.", "contact_potential_eV": "The film's work function less the substrate's, on the bare faces that join."}, "search": ["the learned potential PET-MAD, with D3's dispersion, relaxed 32 placings of 3 pairs of endings, and has a work of separation of 1.75 J/m² for this one", "YPt₂ ends, before relaxing and in one cell of its face, in Pt, Y at 1.0 Å, Pt₂ at 1.9 Å, Y at 2.9 Å (the cut goes through a plane of Pt₂, and leaves it partly filled, with Pt)", "Bi ends, before relaxing and in one cell of its face, in Bi, Bi at 1.6 Å"], "other_endings": ["in the same DFT with YPt₂ ending in Pt₂, Y at 1.0 Å, Pt₂ at 1.9 Å, Y at 2.9 Å, which ranks 0.13 J/m² behind: contact potential −0.36 eV and work of separation 1.62 J/m², with a bare work function of 4.45 eV for YPt₂ and Bi–Pt nearest across (its joined cell's furthest atom, of Bi, moved 2.29 Å; less sure, for a rearranged joined cell)", "in the same DFT with YPt₂ ending in Y, Pt₂ at 1.0 Å, Y at 1.9 Å, Pt₂ at 2.9 Å, which ranks 0.19 J/m² behind: contact potential +1.11 eV and work of separation 1.52 J/m², with a bare work function of 2.98 eV for YPt₂ and Bi–Pt nearest across (its joined cell's furthest atom, of Bi, moved 1.97 Å; less sure, for a rearranged joined cell and a rearranged bare slab)"], "bonding": "shortest distance across 2.74 Å (Bi–Pt, the film's atom first); contacts within 1.17 times their covalent radii and 0.7 Å of both atoms' shortest: Bi–Pt 18.3 per nm² at 2.74–3.19 Å, Bi–Y 11.4 per nm² at 3.28–3.77 Å", "structure": {"cell_A": [[5.397, 5.397, 0.0], [-10.794, 5.397, 0.0], [0.0, 0.0, 38.4]], "symbols": "Pt Y Pt Pt Y Pt Pt Y Pt Pt Y Pt Pt Y Pt Pt Y Pt Pt Y Pt Pt Y Pt Pt Y Pt Pt Y Pt Pt Y Pt Pt Y Pt Pt Y Pt Pt Y Pt Pt Y Pt Pt Y Pt Pt Y Pt Pt Y Pt Pt Y Pt Pt Y Pt Pt Y Pt Bi Bi Bi Bi Bi Bi Bi Bi Bi Bi Bi Bi Bi Bi Bi Bi Bi Bi Bi Bi Bi Bi Bi Bi Bi Bi Bi Bi Bi Bi", "substrate_atoms": 63, "positions_from_the_learned_potential_A": [[-5.4, 8.91, 7.23], [-2.7, 8.04, 7.74], [-1.3, 5.46, 8.62], [-4.1, 5.46, 8.63], [-5.39, 7.99, 9.72], [-2.7, 6.76, 10.52], [-8.1, 4.08, 10.52], [-5.4, 5.35, 11.52], [-4.05, 8.1, 12.43], [-1.35, 8.1, 12.43], [-2.7, 5.4, 13.39], [-5.4, 9.44, 14.34], [-5.4, 6.75, 14.34], [-2.71, 8.09, 15.28], [-1.45, 5.4, 16.18], [-4.14, 5.43, 16.29], [-5.35, 8.11, 17.14], [-2.73, 6.68, 18.22], [-2.76, 9.33, 18.1], [-5.4, 5.39, 19.06], [-1.03, 8.09, 19.83], [-0.0, 3.51, 7.23], [-8.09, 8.04, 7.74], [-6.7, 5.46, 8.62], [-9.5, 5.46, 8.63], [0.0, 2.6, 9.72], [-8.1, 6.76, 10.52], [2.7, 4.08, 10.52], [-5.4, 10.75, 11.52], [1.35, 2.7, 12.43], [-6.75, 8.1, 12.43], [-8.1, 5.4, 13.39], [0.0, 4.05, 14.34], [0.0, 1.35, 14.34], [-8.07, 8.08, 15.27], [-6.85, 5.39, 16.17], [-9.54, 5.4, 16.31], [0.06, 2.67, 17.09], [-8.1, 6.69, 18.19], [2.74, 3.97, 18.07], [5.3, 5.38, 19.21], [-6.31, 8.1, 19.83], [-5.4, 3.51, 7.23], [-2.7, 2.64, 7.74], [4.09, 5.46, 8.62], [1.3, 5.46, 8.63], [0.0, 7.99, 9.72], [-2.7, 1.36, 10.52], [-2.7, 4.08, 10.52], [-0.0, 5.35, 11.52], [-4.05, 2.7, 12.43], [-1.35, 2.7, 12.43], [2.7, 5.4, 13.39], [-5.4, 4.05, 14.34], [-0.0, 6.75, 14.34], [-2.7, 2.69, 15.27], [3.94, 5.43, 16.16], [1.25, 5.38, 16.32], [0.02, 8.06, 17.12], [2.66, 6.69, 18.17], [-2.78, 3.95, 18.04], [-0.02, 5.37, 19.15], [-0.99, 2.71, 19.72], [-3.87, 9.21, 31.17], [0.78, 0.91, 29.55], [4.33, 4.46, 26.99], [-3.97, 9.13, 25.33], [1.32, 5.64, 22.67], [4.16, 4.27, 22.26], [-1.71, 1.65, 31.17], [-2.46, 4.15, 29.55], [-4.31, 2.3, 26.99], [-1.8, 1.54, 25.37], [-1.14, 8.04, 22.75], [-3.77, 2.59, 20.5], [2.61, 2.73, 31.17], [1.86, 5.23, 29.55], [0.01, 3.38, 26.99], [2.51, 2.64, 25.38], [-1.03, 3.65, 22.4], [1.68, 2.75, 20.4], [-4.95, 4.89, 31.17], [-5.69, 7.38, 29.55], [-7.54, 5.53, 26.99], [-5.05, 4.79, 25.37], [0.8, 1.0, 23.06], [-8.04, 4.77, 21.01], [-0.63, 5.97, 31.17], [-1.38, 8.46, 29.55], [-3.23, 6.61, 26.99], [-0.73, 5.87, 25.4], [-5.69, 6.67, 22.19], [-2.79, 6.05, 21.08]], "relaxed_positions_A": [[-5.4, 8.91, 7.23], [-2.7, 8.04, 7.74], [-1.3, 5.46, 8.62], [-4.1, 5.46, 8.63], [-5.39, 7.99, 9.72], [-2.7, 6.76, 10.52], [-8.1, 4.08, 10.52], [-5.4, 5.35, 11.52], [-4.05, 8.1, 12.43], [-1.35, 8.1, 12.43], [-2.7, 5.4, 13.39], [-5.4, 9.44, 14.34], [-5.4, 6.75, 14.34], [-2.68, 8.09, 15.28], [-1.49, 5.4, 16.16], [-4.15, 5.41, 16.3], [-5.31, 8.1, 17.12], [-2.71, 6.66, 18.21], [-2.7, 9.3, 18.04], [-5.34, 5.42, 19.07], [-1.09, 8.08, 19.85], [-0.0, 3.51, 7.23], [-8.09, 8.04, 7.74], [-6.7, 5.46, 8.62], [-9.5, 5.46, 8.63], [0.0, 2.6, 9.72], [-8.1, 6.76, 10.52], [2.7, 4.08, 10.52], [-5.4, 10.75, 11.52], [1.35, 2.7, 12.43], [-6.75, 8.1, 12.43], [-8.1, 5.4, 13.39], [0.0, 4.05, 14.34], [0.0, 1.35, 14.34], [-8.07, 8.09, 15.32], [-6.86, 5.43, 16.16], [-9.55, 5.39, 16.32], [0.06, 2.66, 17.12], [-8.1, 6.64, 18.21], [2.75, 3.94, 18.05], [5.38, 5.38, 19.15], [-6.27, 8.11, 19.77], [-5.4, 3.51, 7.23], [-2.7, 2.64, 7.74], [4.09, 5.46, 8.62], [1.3, 5.46, 8.63], [0.0, 7.99, 9.72], [-2.7, 1.36, 10.52], [-2.7, 4.08, 10.52], [-0.0, 5.35, 11.52], [-4.05, 2.7, 12.43], [-1.35, 2.7, 12.43], [2.7, 5.4, 13.39], [-5.4, 4.05, 14.34], [0.0, 6.75, 14.34], [-2.7, 2.68, 15.3], [3.93, 5.43, 16.16], [1.22, 5.37, 16.36], [0.03, 8.05, 17.15], [2.68, 6.67, 18.17], [-2.76, 3.92, 18.04], [-0.02, 5.37, 19.22], [-1.01, 2.66, 19.77], [-3.83, 9.24, 31.16], [0.82, 0.94, 29.54], [4.37, 4.48, 26.98], [-3.93, 9.15, 25.28], [1.25, 5.78, 22.74], [4.07, 4.48, 22.06], [-1.68, 1.68, 31.16], [-2.42, 4.17, 29.54], [-4.27, 2.32, 26.98], [-1.78, 1.56, 25.34], [-1.16, 8.1, 22.82], [-3.8, 2.66, 20.48], [2.64, 2.76, 31.16], [1.9, 5.25, 29.54], [0.05, 3.4, 26.98], [2.55, 2.68, 25.34], [-1.02, 3.73, 22.4], [1.66, 2.71, 20.37], [-4.91, 4.92, 31.16], [-5.66, 7.41, 29.54], [-7.51, 5.56, 26.98], [-5.01, 4.81, 25.33], [0.81, 0.95, 23.04], [-7.89, 4.9, 21.07], [-0.6, 6.0, 31.16], [-1.34, 8.49, 29.54], [-3.19, 6.64, 26.98], [-0.72, 5.87, 25.4], [-5.64, 6.91, 22.22], [-2.77, 6.09, 21.15]], "largest_force_eV_per_A": 0.029}, "notes_on_the_results": {"warnings": ["Bi has few states at its Fermi level, which its faces, strain or doping can therefore move, and it's calculated without spin–orbit coupling.", "The joined cell has rearranged, moving an atom of Bi in Bi by 2.0 Å, and another search could end elsewhere."]}, "run_times": ["structure search with the learned potential PET-MAD and D3 (93 atoms): 301 s on 16 vCPUs (AMD EPYC).", "r²SCAN+rVV10 relaxation of a slab in our DFT code, 7 runs (30 to 93 atoms): 22 to 254 s each on 16 vCPUs (AMD EPYC, Intel Xeon).", "r²SCAN+rVV10 single point of a slab in our DFT code, 3 runs (93 atoms): 225 to 576 s each on 60 vCPUs (AMD EPYC, Intel Xeon).", "r²SCAN+rVV10 single point of a slab in our DFT code, 4 runs (30 to 63 atoms): 88 to 318 s each on 16 vCPUs (AMD EPYC)."]}